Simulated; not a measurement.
{"formula": "CaLaPt10", "space_group": "Pmmm", "property": "plasma frequency and Fermi velocity", "method": {"name": "r²SCAN", "program": "The DFT code and BoltzTraP2 26.3.1", "known_error": "In our tests on 28 metals, its plasma frequencies missed the measured ones by 13% in the median and were mostly too high, most of all in the magnets Fe and FeSn, at 1.7 and 2.6 times the measured."}, "notes": ["BoltzTraP2 interpolated the bands from 1089 irreducible k-points. The sums over the Fermi surface are at 300 K, without spin–orbit coupling. The plasma frequency is Drude's, unscreened. All electrons are taken to have one mean free path λ, which isn't calculated. Correlations that make electrons heavier are left out."], "values": {"plasma_frequency_eV": 4.82, "rms_fermi_velocity_1e5_m_per_s": 4.92, "resistivity_times_mean_free_path_1e-16_ohm_m2": 11.2, "lowest_plasma_frequency_eV": 4.16, "highest_plasma_frequency_eV": 5.82, "resistivity_times_mean_free_path_along_best_axis_1e-16_ohm_m2": 7.65, "resistivity_times_mean_free_path_along_worst_axis_1e-16_ohm_m2": 15.0}, "structure": {"cell": {"a": 4.397, "b": 5.389, "c": 9.321}, "sites": [["Ca", "1a", 0, 0, 0], ["La", "1g", 0, 0.5, 0.5], ["Pt", "1d", 0.5, 0, 0.5], ["Pt", "1f", 0.5, 0.5, 0], ["Pt", "2q", 0, 0, 0.3304], ["Pt", "2r", 0, 0.5, 0.1642], ["Pt", "4v", 0.5, 0.2506, 0.2495]], "relaxed_in": "r²SCAN", "starting_structure": "a calculated one from the Alexandria database"}, "ground_state": {"method": "r²SCAN", "program": "dft", "energy_above_hull_meV_per_atom": 0, "magnetic_order": "none"}, "notes_on_the_results": {"notes": ["The plasma frequency is 5.82 eV along a, 4.28 along b and 4.16 along c, with a root mean square of 4.82. On their own k-mesh, these sums have 0.68 states per eV and atom at the Fermi level.", "The resistivity times λ is 7.65 × 10⁻¹⁶ Ω m² along a, 14.4 along b and 15.0 along c, with a harmonic mean of 11.2."]}, "run_times": {"this_property": ["r²SCAN single point with band energies, 8 runs (12 atoms, 210 k-points): from 12 s (bands at 72 k-points) to 32 s (bands at 320 k-points) on 16 vCPUs (AMD EPYC), summing to 2.8 min.", "BoltzTraP2, band interpolation and Boltzmann transport, 4 runs (12 atoms, 7 bands): from 4 s (72 irreducible k-points) to 10 s (1,089 irreducible k-points) on 4 vCPUs (AMD EPYC), summing to 25 s.", "Together these used 46 vCPU-minutes."]}}